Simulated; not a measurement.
{"formula": "Sr3Ce2PaN6", "space_group": "C2/m", "property": "phonon spectrum", "method": {"name": "harmonic phonons by finite displacements in r²SCAN", "program": "The DFT code for the forces and phonopy 4.13 for the interpolation, with our own scripts for the force constants and sums", "known_error": "In our tests on crystals that r²SCAN makes magnetic metals, the highest optical frequency at Γ, without any longitudinal shift, was typically 4% from the measured one and at worst 19% (12 crystals), but it gave a stable ferromagnet (hcp Co) a large imaginary mode in two programs."}, "notes": ["The force constants are from frozen waves at 6 distinct wavevectors, on a superlattice that is at least 12 Å across.", "The electrons are smeared by 0.15 eV, which weakens any anomaly that comes from the Fermi surface.", "The sums over the modes are given whether or not the crystal survives to each temperature, and leave out anharmonicity, thermal expansion, the electrons' part and the spins' part.", "The k-points can move a metal's low modes far: in our tests a denser mesh raised one by half in one metal, and made a large imaginary one real in another.", "The spectrum is that of this magnetic state, and weak moments that the real metal lacks could hide an instability.", "An instability that the Fermi surface causes between the calculated wavevectors could be missed, as could a weak one to a uniform strain.", "The Debye temperature is that of a Debye spectrum with the same mean frequency, and can lie far from the usual one, which rests on the sound waves.", "The dispersion's lines are in the reciprocal axes of the conventional cell, and run from Γ up to the wave that doubles the primitive cell. A point with * is interpolated, which is least sure for the lowest branches, and can make a real mode imaginary.", "Wavevectors q are in the reciprocal axes of the conventional cell. After ≡ comes the shortest equivalent one.", "The vibrations are calculated without spin–orbit coupling, which can shift them with such heavy atoms.", "The remaining notes are on the crystal's structure and ground state.", "Few compounds of Pa have been made, so a missing competing phase is likelier than usual.", "r²SCAN leaves the 4f electron of trivalent Ce at the Fermi level, which can make an insulator a metal. A partly filled 4f shell has several states in r²SCAN, and a calculation can end in one that is up to 0.1 eV per atom above the lowest.", "r²SCAN can give a metal moments that are too large, or that the real one lacks, and can choose the wrong order."], "caution": "The crystal's structure or ground state is in some doubt; see the notes after the results.", "structure": {"cell": {"a": 6.313, "b": 10.931, "c": 6.358, "beta": 109.35}, "sites": [["Sr", "2a", 0, 0, 0], ["Sr", "4g", 0, 0.3331, 0], ["Ce", "4h", 0, 0.1666, 0.5], ["Pa", "2d", 0, 0.5, 0.5], ["N", "4i", 0.2522, 0, 0.7058], ["N", "8j", 0.2271, 0.3418, 0.7068]], "relaxed_in": "r²SCAN", "starting_structure": "a calculated one from the Alexandria database"}, "values": {"has_imaginary_modes": false, "highest_frequency_cm-1": 554, "optical_frequencies_at_gamma_cm-1": [91, 95, 101, 102, 130, 131, 145, 148, 153, 161, 171, 172, 172, 177, 191, 223, 224, 266, 266, 268, 285, 288, 291, 298, 304, 315, 320, 330, 340, 349, 357, 466, 543], "frequencies_at_zone_boundary_cm-1": {"q = (0, 0, 1/2)": [61, 61, 76, 78, 102, 105, 125, 127, 131, 148, 151, 153, 156, 168, 171, 173, 178, 182, 246, 246, 247, 247, 267, 288, 290, 291, 301, 317, 321, 324, 329, 337, 348, 358, 490, 538], "q = (1, 0, 0) ≡ (0, 1, 0)": [68, 72, 87, 91, 96, 102, 114, 122, 127, 136, 140, 142, 154, 161, 170, 170, 177, 214, 237, 246, 255, 262, 263, 274, 276, 289, 290, 308, 315, 317, 324, 349, 375, 427, 428, 550], "q = (1/2, 1/2, 0)": [76, 76, 91, 99, 106, 114, 116, 117, 118, 139, 140, 149, 152, 156, 167, 175, 180, 200, 238, 255, 260, 261, 261, 267, 280, 287, 305, 315, 317, 329, 338, 341, 362, 427, 430, 542], "q = (1/2, 1/2, 1/2)": [89, 90, 91, 94, 95, 97, 110, 112, 124, 130, 138, 139, 154, 155, 172, 175, 177, 214, 241, 245, 255, 255, 260, 272, 275, 280, 287, 298, 314, 317, 334, 348, 376, 427, 433, 550], "q = (1, 0, 1/2) ≡ (0, 1, 1/2)": [94, 97, 99, 104, 104, 106, 110, 117, 117, 124, 129, 144, 156, 156, 165, 175, 185, 200, 241, 253, 256, 259, 263, 264, 273, 278, 297, 313, 319, 336, 339, 341, 362, 427, 435, 542]}, "dispersion_cm-1": {"(ζ, 0, 0)": {"ζ = 0": [0, 0, 0, 91, 95, 101, 102, 130, 131, 145, 148, 153, 161, 171, 172, 172, 177, 191, 223, 224, 266, 266, 268, 285, 288, 291, 298, 304, 315, 320, 330, 340, 349, 357, 466, 543], "ζ = 1/2*": [70, 72, 92, 100, 110, 111, 112, 116, 117, 133, 150, 151, 153, 162, 164, 177, 187, 188, 241, 252, 254, 261, 268, 270, 280, 289, 295, 306, 321, 328, 332, 340, 394, 401, 438, 542], "ζ = 1": [68, 72, 87, 91, 96, 102, 114, 122, 127, 136, 140, 142, 154, 161, 170, 170, 177, 214, 237, 246, 255, 262, 263, 274, 276, 289, 290, 308, 315, 317, 324, 349, 375, 427, 428, 550]}, "(0, ζ, 0)": {"ζ = 0": [0, 0, 0, 91, 95, 101, 102, 130, 131, 145, 148, 153, 161, 171, 172, 172, 177, 191, 223, 224, 266, 266, 268, 285, 288, 291, 298, 304, 315, 320, 330, 340, 349, 357, 466, 543], "ζ = 1/2*": [39, 51, 85, 91, 92, 102, 115, 117, 129, 133, 141, 145, 155, 159, 170, 183, 185, 201, 232, 255, 263, 266, 272, 276, 279, 286, 293, 300, 308, 319, 328, 345, 350, 386, 458, 548], "ζ = 1": [68, 72, 87, 91, 96, 102, 114, 122, 127, 136, 140, 142, 154, 161, 170, 170, 177, 214, 237, 246, 255, 262, 263, 274, 276, 289, 290, 308, 315, 317, 324, 349, 375, 427, 428, 550]}, "(0, 0, ζ)": {"ζ = 0": [0, 0, 0, 91, 95, 101, 102, 130, 131, 145, 148, 153, 161, 171, 172, 172, 177, 191, 223, 224, 266, 266, 268, 285, 288, 291, 298, 304, 315, 320, 330, 340, 349, 357, 466, 543], "ζ = 1/4*": [35, 38, 76, 87, 90, 102, 104, 129, 131, 145, 151, 154, 156, 171, 171, 178, 179, 190, 230, 230, 260, 261, 268, 284, 286, 293, 308, 308, 317, 330, 330, 331, 352, 356, 469, 544], "ζ = 1/2": [61, 61, 76, 78, 102, 105, 125, 127, 131, 148, 151, 153, 156, 168, 171, 173, 178, 182, 246, 246, 247, 247, 267, 288, 290, 291, 301, 317, 321, 324, 329, 337, 348, 358, 490, 538]}}, "density_of_states": {"bin_width_cm-1": 40, "percent_of_modes": [0, 4, 17, 15, 12, 3, 17, 13, 8, 3, 2, 2, 0, 3]}, "mean_frequency_cm-1": 226, "mean_frequency_by_element_cm-1": {"Sr": 134, "Ce": 139, "Pa": 139, "N": 315}, "debye_temperature_of_the_mean_frequency_K": 433, "widest_gap_cm-1": 48, "branch_groups": [{"branches": 18, "range_cm-1": [0, 214], "kinetic_energy_percent": {"Sr": 49, "Ce": 32, "Pa": 15}}, {"branches": 17, "range_cm-1": [223, 490], "kinetic_energy_percent": {"N": 96}}, {"branches": 1, "range_cm-1": [538, 554], "kinetic_energy_percent": {"N": 99}}], "zero_point_energy_meV_per_atom": 42.0, "vibrational_free_energy_meV_per_atom": {"50 K": 42, "100 K": 39, "200 K": 25, "298 K": 1, "600 K": -114, "1000 K": -324}, "vibrational_entropy_J_per_K_mol_atoms": {"50 K": 2.1, "100 K": 7.9, "200 K": 19.2, "298 K": 27.6, "600 K": 44.0, "1000 K": 56.5}, "isochoric_heat_capacity_J_per_K_mol_atoms": {"50 K": 4.9, "100 K": 12.3, "200 K": 19.7, "298 K": 22.2, "600 K": 24.2, "1000 K": 24.7}, "isochoric_specific_heat_at_298_K_J_per_g_K": 0.311, "mean_on_site_force_constant_N_per_m": {"Sr": 102, "Ce": 185, "Pa": 323, "N": 88}, "rms_displacement_along_one_axis_at_298_K_Å": {"Sr": 0.081, "Ce": 0.067, "Pa": 0.056, "N": 0.089}, "rms_displacement_along_one_axis_at_0_K_Å": {"Sr": 0.04, "Ce": 0.032, "Pa": 0.025, "N": 0.064}, "rms_displacement_by_axis_at_298_K_Å": {"Sr": {"a": 0.084, "b": 0.082, "c": 0.077}, "Ce": {"a": 0.063, "b": 0.062, "c": 0.073}, "Pa": {"a": 0.054, "b": 0.054, "c": 0.06}, "N": {"a": 0.092, "b": 0.092, "c": 0.085}}}, "ground_state": {"method": "r²SCAN", "program": "dft", "energy_above_hull_meV_per_atom": 0, "magnetic_order": "ferromagnetic", "kind_of_order_is_decided_in_this_method": false}, "notes_on_the_results": {"notes": ["The zone's boundary is listed only where a wave doubles the cell. The softest mode there has 54% of its kinetic energy on Ce and 39% on Pa, and moves the atoms mostly along b.", "The forces are those of its calculated ferromagnetic order at 0 K.", "The remaining notes are on the crystal's structure and ground state.", "The magnetic order is undecided, since the lowest states are too close to rank with confidence.", "The ground state's Fermi level lies about 0.2 eV above a gap of about 1.2 eV, with 1 electron between them for every 12 atoms. DFT can miss strong correlation in the 5f bands of protactinium, so the real states at the Fermi level may be quite different."]}, "run_times": {"this_property": ["r²SCAN single point, 99 runs (spin-polarised): from 72 s (12 atoms, 288 k-points) to 22 min (24 atoms, 144 k-points) on 16 vCPUs, summing to 12 h.", "phonopy, phonon spectrum and thermal properties from given force constants (12 atoms): 1 s on 4 vCPUs (AMD EPYC).", "phonopy, phonon density of states from given force constants (12 atoms): 1 s on 4 vCPUs (AMD EPYC).", "phonopy, phonon dispersion from given force constants (12 atoms): 1 s on 4 vCPUs (AMD EPYC).", "Together these used 197 vCPU-hours."]}}